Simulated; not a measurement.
{"formula": "V3Co4Zn", "space_group": "P4/mmm", "property": "relaxed structure and formation energy", "method": {"name": "r²SCAN", "program": "dft", "known_error": "On magnetic metals in our tests, it missed measured formation enthalpies by 0.08 eV per atom and volumes by 2% on average. Its competing phases and elements may have used any of our builds. Put on one zero, their energies agreed within 0.13 meV per atom in nine of ten, but about one magnetic run in fifty ended in another state."}, "notes": ["A learned potential took the relaxation's first steps, and DFT finished it. No distortion of lower symmetry was looked for, except any that an order of spins or orbitals brings, so the crystal may be unstable against one.", "The hull is built from a list of measured and predicted phases of these elements, in the same method. Most of those were relaxed by a learned potential and then loosely by DFT, which in a few left the potential's cell as it was.", "In our tests the cohesive energies of 22 transition metals missed by 0.4 eV per atom on average, and a compound carries its elements' errors in proportion.", "The states at the Fermi level are averaged over about 0.1 eV.", "A label such as V1 counts that element's sites, in the structure's order.", "The formation energy is relative to bcc V, ferromagnetic fcc Co (lower in r²SCAN than its usual form) and hcp Zn.", "Our list of phases has no other structure of this formula, so none was compared.", "r²SCAN puts the magnetic metals Cr, Fe and Co too low in energy beside many of their compounds, so one that has been made can seem unstable, most of all where that element is among its competing phases. In our tests, the formation energies of CoSb, Co₂P, Zr₂Co, HfCo₂, FeGe, FeSi and Cr₃Si lay about 0.1 to 0.2 eV per atom above measured ones, but those of Pt's alloys with Cr or Fe (CrPt₃, FePt, FePt₃ and Fe₃Pt) lay about as far below.", "r²SCAN can give a metal moments that are too large, or that the real one lacks, and can choose the wrong order."], "structure": {"cell": {"a": 4.068, "c": 5.72}, "sites": [["V", "1a", 0, 0, 0], ["V", "1b", 0, 0, 0.5], ["V", "1c", 0.5, 0.5, 0], ["Co", "4i", 0, 0.5, 0.2436], ["Zn", "1d", 0.5, 0.5, 0.5]], "relaxed_in": "r²SCAN", "before_relaxation": {"source": "a calculated one from the Alexandria database", "space_group": "P4/mmm", "cell": {"a": 4.092, "c": 5.724}, "sites": [["V", "1a", 0, 0, 0], ["V", "1b", 0, 0, 0.5], ["V", "1c", 0.5, 0.5, 0], ["Co", "4i", 0, 0.5, 0.2446], ["Zn", "1d", 0.5, 0.5, 0.5]]}}, "values": {"formation_energy_eV_per_atom": -0.112, "energy_above_hull_meV_per_atom": 44, "cohesive_energy_eV_per_atom": 4.41, "band_gap_eV": 0.0, "states_at_fermi_level_per_eV_per_atom": 0.67, "unenhanced_sommerfeld_coefficient_mJ_per_K2_per_mol_of_atoms": 1.58, "density_g_per_cm3": 7.96, "volume_Å3_per_atom": 11.83, "magnetic_order": "ferromagnetic", "kind_of_order_is_decided_in_this_method": true, "net_moment_μB_per_formula_unit": 4.99, "dimensions_of_bonding": 3, "is_polar": false, "nearest_neighbours_Å": {"V–Co": 2.47, "Co–Zn": 2.51}, "neighbours": {"V1": "8 Co at 2.47 Å and 6 V (2 at 2.86 and 4 at 2.88 Å)", "V2": "8 Co at 2.51 Å, 2 V at 2.86 Å and 4 Zn at 2.88 Å", "V3": "8 Co at 2.47 Å, 2 Zn at 2.86 Å and 4 V at 2.88 Å", "Co": "6 V (4 at 2.47 and 2 at 2.51 Å), 2 Zn at 2.51 Å and 6 Co (1 at 2.79, 4 at 2.88 and 1 at 2.93 Å)", "Zn": "8 Co at 2.51 Å and 6 V (2 at 2.86 and 4 at 2.88 Å)"}, "lowest_mixture_of_other_formulas": [{"formula": "VCo", "space_group": "Pm-3m", "share_of_atoms": 0.5, "formation_energy_eV_per_atom": -0.155, "structure_is_from": "the Materials Project"}, {"formula": "VCo2Zn", "space_group": "Fm-3m", "share_of_atoms": 0.5, "formation_energy_eV_per_atom": -0.155, "structure_is_from": "the Materials Project"}], "energy_above_that_mixture_meV_per_atom": 44}, "run_times": {"relaxation_and_ground_state": ["The learned potential PET-OMat, first guess at the structure, which DFT may not use (8 atoms): 9 s on 4 vCPUs (Intel Xeon).", "r²SCAN single point, 14 runs: from 9 s (8 atoms, 360 k-points, light settings) to 73 s (8 atoms, 864 k-points, spin-polarised) on 4 vCPUs (Intel Xeon), summing to 6.6 min.", "r²SCAN single point, 7 runs (16 atoms, spin-polarised): from 7 s (200 k-points, light settings) to 27 s (432 k-points) on 16 vCPUs, summing to 1.8 min.", "r²SCAN relaxation, 5 runs (spin-polarised): from 10 s (8 atoms, 392 k-points, 4 steps) to 46 s (16 atoms, 200 k-points, 9 steps) on 16 vCPUs, summing to 1.7 min.", "r²SCAN single point with band energies (8 atoms, 864 k-points, bands at 205 k-points, spin-polarised): 12 s on 16 vCPUs (Intel Xeon).", "Together these used 86 vCPU-minutes."]}}